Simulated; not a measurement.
{"series": "β-Hydride elimination from Et in TiEtZ3, in the gas", "what_changes": "the ligand Z, which stays", "about": "These values are gathered from the members' own records, and the series may have further members that aren't given here. A pair of members is compared in the methods that have both. The methods disagree on it if two put it in opposite orders, each by more than any stated margin, and it's otherwise too close to tell if one is within that margin. Signs are counted likewise. A percentage is null where the mean size is within the margin. Agreement between methods doesn't show that they're right.", "quantities": [{"quantity": "the reaction's enthalpy at 298 K, in kJ/mol", "methods_and_checks": ["Single points, in Gaussian bases, on PBE0-D3(BJ) structures, with shared vibrational and spin–orbit terms. CCSD(T) is in a triple-zeta basis, with MP2's correction to quadruple zeta. A member may never have been made. The check that follows covers only the members that are marked as within it. On 16 measured enthalpies of reductive elimination (of H2, CH4, SiH4 or a halogen, mostly from groups 13 and 14), ωB97M-V is off by a mean of 11 kJ/mol (3.7%), and passes the marks that were set beforehand."], "members": [{"member": "TiEt4 (Z = Et)", "ωB97M-V": 130.2, "PBE0-D3(BJ)": 147.3, "r²SCAN-D4": 141.7, "ωB97M(2)": 135.0, "CCSD(T)": 132.0}, {"member": "TiEtCl3 (Z = Cl)", "ωB97M-V": 146.1, "PBE0-D3(BJ)": 165.2, "r²SCAN-D4": 161.0, "ωB97M(2)": 151.6, "CCSD(T)": 149.3}, {"member": "TiEt(NMe2)3 (Z = NMe2, dimethylamido)", "ωB97M-V": 116.2, "PBE0-D3(BJ)": 132.6, "r²SCAN-D4": 125.7, "ωB97M(2)": 117.8, "CCSD(T)": 116.4}, {"member": "TiEt(OMe)3 (Z = OMe, methoxo)", "ωB97M-V": 120.4, "PBE0-D3(BJ)": 138.0, "r²SCAN-D4": 133.6, "ωB97M(2)": 123.6, "CCSD(T)": 123.1}], "agreement": {"margin": 4.0, "all methods": {"on_each_member's_sign": {"agree": 4, "disagree": 0}, "on_each_pair's_order": {"agree": 6, "disagree": 0}}, "PBE0-D3(BJ) against ωB97M-V": {"on_each_member's_sign": {"agree": 4, "disagree": 0}, "on_each_pair's_order": {"agree": 6, "disagree": 0}, "mean_difference": 17.6, "mean_absolute_difference_as_percent_of_the_mean_size": 13.7, "mean_absolute_difference_in_changes_between_members_as_percent_of_their_mean_size": 8.6}, "r²SCAN-D4 against ωB97M-V": {"on_each_member's_sign": {"agree": 4, "disagree": 0}, "on_each_pair's_order": {"agree": 6, "disagree": 0}, "mean_difference": 12.3, "mean_absolute_difference_as_percent_of_the_mean_size": 9.6, "mean_absolute_difference_in_changes_between_members_as_percent_of_their_mean_size": 18.0}, "ωB97M(2) against ωB97M-V": {"on_each_member's_sign": {"agree": 4, "disagree": 0}, "on_each_pair's_order": {"agree": 6, "disagree": 0}, "mean_difference": 3.77, "mean_absolute_difference_as_percent_of_the_mean_size": 2.9, "mean_absolute_difference_in_changes_between_members_as_percent_of_their_mean_size": 13.4}, "CCSD(T) against ωB97M-V": {"on_each_member's_sign": {"agree": 4, "disagree": 0}, "on_each_pair's_order": {"agree": 6, "disagree": 0}, "mean_difference": 1.98, "mean_absolute_difference_as_percent_of_the_mean_size": 1.5, "mean_absolute_difference_in_changes_between_members_as_percent_of_their_mean_size": 9.9}}}, {"quantity": "the saddle point's enthalpy over the separate reactants at 298 K, in kJ/mol", "methods_and_checks": ["Single points, in Gaussian bases, on PBE0-D3(BJ) structures, with shared vibrational and spin–orbit terms. CCSD(T) is in a triple-zeta basis, with MP2's correction to quadruple zeta. A member may never have been made. The check that follows covers only the members that are marked as within it. A check on 9 measured activation energies (of β-hydride elimination from alkyls of B, Al and Ga, and of the decay of SiH4, Si2H6 and GeH4) missed its marks, as only 5 gave a saddle in PBE0. With ωB97M-V added for such saddles, 9 of the same cases give one, and ωB97M-V is off by a mean of 10 kJ/mol (6.3%), and most on Si2H6, whose saddle lies under its products. Its changes between like molecules are 83% off, and too few are clear for a verdict."], "members": [{"member": "TiEtCl3 (Z = Cl)", "note": "In enthalpy the saddle lies below the separate products, so parting those takes more than this barrier.", "ωB97M-V": 138.6, "PBE0-D3(BJ)": 145.5, "r²SCAN-D4": 143.4, "ωB97M(2)": 140.2, "CCSD(T)": 138.5}, {"member": "TiEt(NMe2)3 (Z = NMe2, dimethylamido)", "ωB97M-V": 159.7, "PBE0-D3(BJ)": 159.9, "r²SCAN-D4": 152.3, "ωB97M(2)": 156.5, "CCSD(T)": 153.8}, {"member": "TiEt(OMe)3 (Z = OMe, methoxo)", "ωB97M-V": 154.1, "PBE0-D3(BJ)": 156.6, "r²SCAN-D4": 146.9, "ωB97M(2)": 153.9, "CCSD(T)": 152.4}], "agreement": {"margin": 4.0, "all methods": {"on_each_member's_sign": {"agree": 3, "disagree": 0}, "on_each_pair's_order": {"agree": 1, "disagree": 0, "too_close_to_tell": 2}}, "PBE0-D3(BJ) against ωB97M-V": {"on_each_member's_sign": {"agree": 3, "disagree": 0}, "on_each_pair's_order": {"agree": 2, "disagree": 0, "too_close_to_tell": 1}, "mean_difference": 3.2, "mean_absolute_difference_as_percent_of_the_mean_size": 2.1, "mean_absolute_difference_in_changes_between_members_as_percent_of_their_mean_size": 31.8}, "r²SCAN-D4 against ωB97M-V": {"on_each_member's_sign": {"agree": 3, "disagree": 0}, "on_each_pair's_order": {"agree": 2, "disagree": 0, "too_close_to_tell": 1}, "mean_difference": -3.27, "mean_absolute_difference_as_percent_of_the_mean_size": 4.3, "mean_absolute_difference_in_changes_between_members_as_percent_of_their_mean_size": 57.8}, "ωB97M(2) against ωB97M-V": {"on_each_member's_sign": {"agree": 3, "disagree": 0}, "on_each_pair's_order": {"agree": 2, "disagree": 0, "too_close_to_tell": 1}, "mean_difference": -0.6, "mean_absolute_difference_as_percent_of_the_mean_size": 1.1, "mean_absolute_difference_in_changes_between_members_as_percent_of_their_mean_size": 22.7}, "CCSD(T) against ωB97M-V": {"on_each_member's_sign": {"agree": 3, "disagree": 0}, "on_each_pair's_order": {"agree": 2, "disagree": 0, "too_close_to_tell": 1}, "mean_difference": -2.57, "mean_absolute_difference_as_percent_of_the_mean_size": 1.7, "mean_absolute_difference_in_changes_between_members_as_percent_of_their_mean_size": 27.5}}}]}